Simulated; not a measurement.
{"series": "Sb on Bi's site in different crystals", "what_changes": "the host, in order of its band gap", "about": "These values are gathered from the members' own records, and the series may have further members that aren't given here. A pair of members is compared in the methods that have both. The methods disagree on it if two put it in opposite orders, each by more than any stated margin, and it's otherwise too close to tell if one is within that margin. Signs are counted likewise. A percentage is null where the mean size is within the margin. Agreement between methods doesn't show that they're right.", "quantities": [{"quantity": "formation energy from the elements at 0 K, with the Fermi level in mid-gap, in eV", "methods_and_checks": ["The guest comes from its element at 0 K, and any atom that it replaces returns to its own, so no compound limits their chemical potentials. The Fermi level is in the middle of HSE06's gap, and each method has its own lowest charge there. The elements have r²SCAN's structures and magnetic orders in each method, but for weak moments and moves worth under 0.05 eV, and any change that r²SCAN found in a larger supercell is added in each. Unless it's noted otherwise, the r²SCAN and rev-vdW-DF2 values are VASP's, shifted by our DFT code's difference from it on single points in r²SCAN. The HSE06 value comes from the same code and supercells as its levels, with no dispersion forces. The rev-vdW-DF2 value comes from single points in VASP on r²SCAN's structures and spins, at each charge within 0.5 eV of the lowest in r²SCAN. HSE06's and rev-vdW-DF2's formation energies haven't been checked against measurements."], "members": [{"member": "Bi2Se3 (R-3m)", "r²SCAN+rVV10": 0.41, "HSE06": 0.34, "rev-vdW-DF2": 0.3}, {"member": "Bi2Te3 (R-3m)", "r²SCAN+rVV10": 0.35, "HSE06": 0.33, "rev-vdW-DF2": 0.28}], "agreement": {"margin": 0.1, "all methods": {"on_each_member's_sign": {"agree": 2, "disagree": 0}, "on_each_pair's_order": {"agree": 0, "disagree": 0, "too_close_to_tell": 1}}, "HSE06 against r²SCAN+rVV10": {"on_each_member's_sign": {"agree": 2, "disagree": 0}, "on_each_pair's_order": {"agree": 0, "disagree": 0, "too_close_to_tell": 1}, "mean_difference": -0.045, "mean_absolute_difference_as_percent_of_the_mean_size": 11.8, "mean_absolute_difference_in_changes_between_members_as_percent_of_their_mean_size": null}, "rev-vdW-DF2 against r²SCAN+rVV10": {"on_each_member's_sign": {"agree": 2, "disagree": 0}, "on_each_pair's_order": {"agree": 0, "disagree": 0, "too_close_to_tell": 1}, "mean_difference": -0.09, "mean_absolute_difference_as_percent_of_the_mean_size": 23.7, "mean_absolute_difference_in_changes_between_members_as_percent_of_their_mean_size": null}}}]}